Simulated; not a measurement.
{"formula": "BaMg(CO3)2", "space_group": "R-3", "property": "point defect", "of": {"defect": "Al on Mg's site"}, "method": {"name": "r²SCAN supercell at one k-point, searched from several starting structures in PBEsol, corrected for its size, and set against HSE06's band edges", "program": "VASP 6.6.1, with our DFT code for the band edges and the permittivity, and pydefect 0.10.1 for the correction"}, "notes": ["Charges from +1 to −3 were calculated, in a supercell of 60 atoms whose images lie 9.5 Å apart. There, at one mean-value k-point, away from Γ, VASP relaxed 19 defect structures with PBEsol, and then, with r²SCAN, the best at each charge that the defect held. A relaxation stops, often at its first step in the second functional, once it is predicted to gain under 4 meV more in the first or 8 meV in the second, and that gain is counted. One that runs out of steps may have up to 50 meV left. The size correction (after Kumagai and Oba) uses a static permittivity of 9.2 to 12.8 by axis.", "This Al has its usual valence at a charge of +1, so at −3 the last electrons may be trapped on the host's atoms beside it. Only the nearest neighbours are listed, so longer bonds may be left out. HSE06 often makes so wide a gap too narrow, by a few tenths of an eV or, in the widest, by over 2 eV, so levels may lie further from one edge or both than is given, and one just inside the true gap may be missed. The edges' error also passes into the formation energies of charged states, and of those with a shallow or localised carrier.", "The remaining notes are on the crystal's structure and ground state.", "The gap in r²SCAN is typically 20 to 30% too narrow, by our tests."], "caution": "Some of these results are doubtful; see the notes after them.", "values": {"host_band_gap_eV": 6.25, "stable_charges": [1, 0], "further_charges_may_be_stable": true, "transition_levels": [{"charges": "+1/0", "above_valence_band_eV": null, "below_conduction_band_eV": null}], "formation_energy_with_fermi_level_at_valence_band_top_eV": {"+1": -2.63, "0": null}, "formation_energy_with_fermi_level_in_mid_gap_eV": 0.5, "growth_for_these_energies": {"favours_the_defect": "most", "chemical_potentials_from_elements_at_0_K_eV": {"Al": -5.2, "Mg": -4.91}, "in_equilibrium_with": ["elemental C", "solid MgCO₃ from the Materials Project", "solid Al₂O₃ from the Materials Project", "solid CO₂ from the Materials Project"]}, "unpaired_electrons": {"+1": 0, "0": 1}}, "structure": {"cell": {"a": 5.031, "c": 16.669}, "sites": [["Ba", "3a", 0, 0, 0], ["Mg", "3b", 0, 0, 0.5], ["C", "6c", 0, 0, 0.2395], ["O", "18f", 0.0408, 0.4908, 0.9083]], "relaxed_in": "r²SCAN", "starting_structure": "a calculated one from the Alexandria database"}, "ground_state": {"method": "r²SCAN", "program": "our DFT code", "energy_above_hull_meV_per_atom": 2, "magnetic_order": "none"}, "notes_on_the_results": {"notes": ["Aligned by the mean electrostatic potential, HSE06's valence-band top lies 0.90 eV below r²SCAN's, and its conduction-band bottom 0.45 eV above r²SCAN's, whose gap is 4.90 eV with the supercell's settings. Unless it is said below, a deep level stays put while those edges move, so its depth changes by that edge's shift.", "The charges' crossing (+1/−3) lies 5.39 eV above the valence-band top.", "At a charge of +1, it has 6 O at 1.90 to 1.92 Å, where Mg had 6 O at 2.06 Å. At a charge of −3, it has 6 O at 1.81 to 2.00 Å, where Mg had 6 O at 2.06 Å. At a charge of 0 the defect has the localised electron. 41% of its orbital is on one C, with 51% in all on three O nearby. The C's 3 bonds to O, of 1.28 to 1.31 Å, lengthen by between 0.08 and 0.10 Å. The C moves 0.37 Å out of the plane of those three.", "These energies put the crystal 2 meV per atom above its competing phases of other formulas, which is within the functional's error, so it is taken as level with them, which narrows the chemical potentials' range or fixes them.", "The following capture's numbers are only for information, and aren't settled, since the energy of one of its two charges isn't. At a charge of 0 the defect can capture a hole from the valence-band top, which frees 4.11 eV. The atoms then move, by 5.1 amu^½ Å in mass-weighted distance, and give 2.66 eV to phonons, so the emission peaks at 1.45 eV. Of that relaxation, 0.58 eV is the correction for the cell's size, mostly for the ions' polarisation beyond it. The motion and its forces are only those within the cell. By the forces that set off that motion, the phonons' mean energy is 98 meV, and so the Huang–Rhys factor is 27. That makes the band 1.21 eV wide at half its height in the cold, and 1.23 eV at 300 K. The two states' parabolas cross 0.20 eV up, which is the classical barrier to capture without light. Any error in HSE06's gap passes into these energies.", "At a charge of 0 the electron is loosely trapped. In our tests such ones came out up to 1.1 eV deeper than in HSE06, so that charge's energy and levels aren't settled. Whether a charge more negative than 0 is stable isn't known, since that turns on an energy that this method can't give.", "These numbers aren't settled, and are only for information. With the Fermi level at the valence-band top, the formation energy came out at 1.48 eV at a charge of 0, 8.30 eV at −1, 13.14 eV at −2 and 18.92 eV at −3. A localised carrier's energy is from an orbital of the distorted cell without it, and moves with its band edge from r²SCAN to HSE06. Counted from the valence-band top, the runs put the level (+1/0) at 4.11 eV and the level (0/−3) at 5.81 eV.", "O₂ is taken as no richer than at 1000 K and 1 bar, and all else is at 0 K. With the Fermi level less than 2.63 eV above the valence-band top its energy is below zero, so it would form until it had pushed the Fermi level back.", "Another form of this crystal is 1 meV per atom lower, so this one may be unstable to a distortion that this supercell can't hold."], "on_the_method": {"known_error": "Twenty donors' levels were 0.15 eV from measured ones on average, but the seven deeper than 0.1 eV were 0.4 off and the worst 1.4; formation energies were 0.5 eV off for Schottky and Frenkel pairs, nearly all in halides, and a like calculation of neutral oxygen vacancies was 0.8 eV off."}}, "run_times": {"this_property": ["Our DFT code, r²SCAN single point, 2 runs (10 atoms): 4 s (81 k-points) and 7 s (320 k-points) on 4 vCPUs (Intel Xeon).", "Our DFT code, HSE06 single point (10 atoms, 50 k-points): 8 s on 16 vCPUs (AMD EPYC).", "Our DFT code, r²SCAN single point with band energies (10 atoms, 196 k-points, bands at 4 k-points): 7 s on 4 vCPUs (Intel Xeon).", "Our DFT code, r²SCAN DFPT Γ-point phonons, permittivity and Born charges with their ground state (10 atoms, 81 k-points, further k-points of its own for the field's response): 10 s on 16 vCPUs (AMD EPYC).", "pydefect, finite-size charge corrections, 27 runs: 2 to 3 s each on 4 vCPUs (AMD EPYC), summing to 69 s.", "Its runs, timed or not, include those on the perfect crystal, and any on an element, but not those behind its hull of competing phases."]}}